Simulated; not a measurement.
{"formula": "MgAu6Sn", "space_group": "P4/mmm", "property": "relaxed structure and formation energy", "method": {"name": "r²SCAN", "program": "dft", "known_error": "On alloys and other crystals with few anions or none in our tests, it missed measured formation enthalpies by 0.05 eV per atom and volumes by 1.5% on average. Its competing phases and elements may have used any of our builds. Put on one zero, their energies agreed within 0.13 meV per atom in nine of ten, but about one magnetic run in fifty ended in another state."}, "notes": ["A learned potential took the relaxation's first steps, and DFT finished it. No distortion of lower symmetry was looked for, except any that an order of spins or orbitals brings, so the crystal may be unstable against one.", "The values with spin–orbit coupling rest on a further run, with no atom moved. All the others leave it out.", "The hull is built from a list of measured and predicted phases of these elements, in the same method. Most of those were relaxed by a learned potential and then loosely by DFT, which in a few left the potential's cell as it was.", "In our tests the cohesive energies of 22 transition metals missed by 0.4 eV per atom on average, and a compound carries its elements' errors in proportion.", "The states at the Fermi level are averaged over about 0.1 eV.", "A label such as Au1 counts that element's sites, in the structure's order.", "The formation energy is relative to hcp Mg, fcc Au and grey Sn.", "Our list of phases has no other structure of this formula, so none was compared.", "r²SCAN puts grey tin, the reference for Sn, about 0.1 eV per atom too far below white tin, the metal (against the real difference in Mehl et al., arXiv:2010.07168). So a metal's formation energy can be about 0.1 eV too high for each Sn atom, as our fit to measured intermetallics also finds, with a wide scatter. That changes its energy above the hull only where elemental Sn is a competing phase."], "structure": {"cell": {"a": 4.123, "c": 8.561}, "sites": [["Mg", "1a", 0, 0, 0], ["Au", "1c", 0.5, 0.5, 0], ["Au", "1d", 0.5, 0.5, 0.5], ["Au", "4i", 0, 0.5, 0.2372], ["Sn", "1b", 0, 0, 0.5]], "relaxed_in": "r²SCAN", "before_relaxation": {"source": "a calculated one from the Alexandria database", "space_group": "P4/mmm", "cell": {"a": 4.186, "c": 8.552}, "sites": [["Mg", "1a", 0, 0, 0], ["Au", "1c", 0.5, 0.5, 0], ["Au", "1d", 0.5, 0.5, 0.5], ["Au", "4i", 0, 0.5, 0.2381], ["Sn", "1b", 0, 0, 0.5]]}}, "values": {"formation_energy_eV_per_atom": -0.177, "energy_above_hull_meV_per_atom": 65, "cohesive_energy_eV_per_atom": 3.37, "band_gap_eV": 0.0, "states_at_fermi_level_per_eV_per_atom": 0.32, "unenhanced_sommerfeld_coefficient_mJ_per_K2_per_mol_of_atoms": 0.76, "density_g_per_cm3": 15.11, "volume_Å3_per_atom": 18.2, "magnetic_order": "none", "formation_energy_with_spin_orbit_eV_per_atom": -0.174, "band_gap_with_spin_orbit_eV": 0.0, "states_at_fermi_level_with_spin_orbit_per_eV_per_atom": 0.34, "dimensions_of_bonding": 3, "is_polar": false, "nearest_neighbours_Å": {"Au–Au": 2.89, "Mg–Au": 2.89, "Au–Sn": 2.92}, "neighbours": {"Mg": "12 Au (8 at 2.89 and 4 at 2.92 Å) [cuboctahedron]", "Au1": "8 Au at 2.89 Å and 4 Mg at 2.92 Å [cuboctahedron]", "Au2": "4 Sn at 2.92 Å and 8 Au at 3.05 Å [cuboctahedron]", "Au3": "2 Mg at 2.89 Å, 8 Au (2 at 2.89, 4 at 2.92 and 2 at 3.05 Å) and 2 Sn at 3.05 Å [cuboctahedron]", "Sn": "12 Au (4 at 2.92 and 8 at 3.05 Å) [cuboctahedron]"}, "lowest_mixture_of_other_formulas": [{"formula": "Mg2Au9", "space_group": "C2/m", "share_of_atoms": 0.625, "formation_energy_eV_per_atom": -0.304, "structure_is_by_analogy": true}, {"formula": "AuSn", "space_group": "P6_3/mmc", "share_of_atoms": 0.25, "formation_energy_eV_per_atom": -0.13, "structure_is_from": "the Materials Project"}, {"formula": "MgAu10", "space_group": "C2/m", "share_of_atoms": 0.125, "formation_energy_eV_per_atom": -0.155, "structure_is_by_analogy": true}], "energy_above_that_mixture_meV_per_atom": 65}, "notes_on_the_results": {"notes": ["The relaxed crystal is itself among the listed phases, one from Alexandria.", "No lower state came from starting with parallel spins."]}, "run_times": {"relaxation_and_ground_state": ["The learned potential PET-MAD, first guess at the structure, which DFT may not use (8 atoms): 15 s on 4 vCPUs (AMD EPYC).", "r²SCAN single point, 5 runs (8 atoms): from 8 s (216 k-points, light settings) to 17 s (576 k-points) on 4 vCPUs (AMD EPYC), summing to 61 s.", "r²SCAN relaxation (8 atoms, 294 k-points, 6 steps): 19 s on 4 vCPUs (AMD EPYC).", "r²SCAN relaxation (8 atoms, 576 k-points, 6 steps): 13 s on 16 vCPUs (AMD EPYC).", "r²SCAN single point with band energies (8 atoms, 294 k-points, bands at 160 k-points): 17 s on 4 vCPUs (AMD EPYC).", "r²SCAN single point with density of states (8 atoms, 128 k-points, 1,024-point k-mesh for the density of states): 16 s on 4 vCPUs (AMD EPYC).", "r²SCAN+SOC single point with density of states (8 atoms, 128 k-points, 1,024-point k-mesh for the density of states): 20 s on 16 vCPUs (AMD EPYC).", "Together these used 17 vCPU-minutes."]}}